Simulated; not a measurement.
{"formula": "CoB", "space_group": "Cmcm", "property": "relaxed structure and formation energy", "method": {"name": "r²SCAN", "program": "dft", "known_error": "On magnetic metals in our tests, it missed measured formation enthalpies by 0.08 eV per atom and volumes by 2% on average. Its competing phases and elements may have used one too. Put on one zero, their energies agreed within 0.13 meV per atom in nine of ten, but about one magnetic run in fifty ended in another state."}, "notes": ["A learned potential took the relaxation's first steps, and DFT finished it. No distortion of lower symmetry was looked for, except any that an order of spins or orbitals brings, so the crystal may be unstable against one.", "The hull is built from a list of measured and predicted phases of these elements, in the same method. Most of those were relaxed by a learned potential and then loosely by DFT, which in a few left the potential's cell as it was.", "In our tests the cohesive energies of 22 transition metals missed by 0.4 eV per atom on average, and a compound carries its elements' errors in proportion.", "The states at the Fermi level are averaged over about 0.1 eV.", "r²SCAN puts the magnetic metals Cr, Fe and Co too low in energy beside many of their compounds, so one that has been made can seem unstable, most of all where that element is among its competing phases. In our tests, the formation energies of CoSb, Co₂P, Zr₂Co, HfCo₂, FeGe, FeSi and Cr₃Si lay about 0.1 to 0.2 eV per atom above measured ones, but those of Pt's alloys with Cr or Fe (CrPt₃, FePt, FePt₃ and Fe₃Pt) lay about as far below."], "caution": "Some of these results are doubtful; see the notes after them.", "structure": {"cell": {"a": 2.843, "b": 7.128, "c": 3.014}, "sites": [["Co", "4c", 0, 0.1387, 0.25], ["B", "4c", 0, 0.4269, 0.25]], "relaxed_in": "r²SCAN", "before_relaxation": {"source": "a calculated one from the Alexandria database", "space_group": "Cmcm", "cell": {"a": 2.862, "b": 7.2, "c": 3.034}, "sites": [["Co", "4c", 0, 0.1388, 0.25], ["B", "4c", 0, 0.4275, 0.25]]}}, "values": {"formation_energy_eV_per_atom": -0.267, "energy_above_hull_meV_per_atom": 20, "cohesive_energy_eV_per_atom": 5.73, "band_gap_eV": 0.0, "states_at_fermi_level_per_eV_per_atom": 0.3, "unenhanced_sommerfeld_coefficient_mJ_per_K2_per_mol_of_atoms": 0.7, "density_g_per_cm3": 7.58, "volume_Å3_per_atom": 7.63, "magnetic_order": "antiferromagnetic", "kind_of_order_is_decided_in_this_method": false, "net_moment_μB_per_formula_unit": 0.0, "dimensions_of_bonding": 3, "is_polar": false, "nearest_neighbours_Å": {"B–B": 1.83, "Co–B": 2.05}, "neighbours": {"Co": "7 B (1 at 2.05, 2 at 2.07 and 4 at 2.12 Å) and 6 Co (2 at 2.49 and 4 at 2.61 Å)", "B": "2 B at 1.83 Å (111° apart) and 7 Co (1 at 2.05, 2 at 2.07 and 4 at 2.12 Å)"}, "lowest_mixture_of_other_formulas": [{"formula": "Co4B3", "space_group": "Pnma", "share_of_atoms": 0.786, "formation_energy_eV_per_atom": -0.173, "structure_is_by_analogy": true}, {"formula": "Co5B16", "space_group": "Pmma", "share_of_atoms": 0.214, "formation_energy_eV_per_atom": -0.106, "structure_is_from": "the Materials Project"}], "energy_above_that_mixture_meV_per_atom": -108}, "measured": ["Measured on CoB (Pnma): Sommerfeld coefficient 0.33 mJ/(K²·mol of atoms).", "Measured on CoB (Pnma): band gap 0 eV (a metal, no gap).", "Measured on CoB (Pnma): density 7.25 g/cm³ (single crystal, 291 K, specific gravity).", "Measured on CoB (Pnma): density 7.32 g/cm³ (theoretical density).", "Measured on CoB (orthorhombic, Pnma): density 7.25 g/cm³.", "Measured on CoB (Pnma): volume 7.86 Å³/atom (diffraction)."], "notes_on_the_results": {"notes": ["The formation energy is relative to ferromagnetic fcc Co (lower in r²SCAN than its usual form) and α-rhombohedral B.", "The crystal lies 20 meV per atom above another structure of this formula, a measured one (COD 9008945) in space group Pnma. That structure has a formation energy of −0.287 eV per atom and 7.6 Å³ per atom, and is listed with 8 atoms in its primitive cell. On its own mesh of k-points, that structure's gap is zero in r²SCAN.", "The relaxed crystal is itself among the listed phases, one built by analogy with a form of NiB.", "The magnetic order is undecided, since the lowest states are too close to rank with confidence. DFT often gives a metal weak moments that the real one lacks, so this one's may not be real.", "Its electrons could fill whole bands, but these overlap the next by at least 1.09 eV."]}, "run_times": {"relaxation_and_ground_state": ["The learned potential PET-OMat, first guess at the structure, which DFT may not use (4 atoms): 10 s on 4 vCPUs (AMD EPYC).", "r²SCAN single point, 12 runs: from 6 s (4 atoms, 1,050 k-points, light settings) to 13 s (8 atoms, 576 k-points, spin-polarised, light settings) on 4 vCPUs (AMD EPYC), summing to 1.8 min.", "r²SCAN single point, 2 runs (8 atoms, spin-polarised): 7 s (576 k-points, light settings) and 21 s (3,648 k-points) on 16 vCPUs (AMD EPYC).", "r²SCAN relaxation (4 atoms, 1,280 k-points, 10 steps): 14 s on 4 vCPUs (AMD EPYC).", "r²SCAN relaxation, 3 runs: from 14 s (4 atoms, 7,296 k-points, 7 steps) to 50 s (8 atoms, 3,648 k-points, spin-polarised, 6 steps) on 16 vCPUs (AMD EPYC), summing to 79 s.", "r²SCAN single point with band energies (8 atoms, 3,648 k-points, bands at 920 k-points, spin-polarised): 29 s on 16 vCPUs (AMD EPYC).", "Together these used 45 vCPU-minutes."]}}